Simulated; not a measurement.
{"formula": "YbPt3", "space_group": "Pm-3m", "property": "phonon-limited electrical resistivity", "method": {"name": "An attempt at harmonic phonons and their coupling to each spin's electrons by linear response in PBEsol, without spin–orbit coupling, and then at the Boltzmann equation with the spins held as they came out, whose result our own script scales to the converged plasma energies", "program": "dft"}, "notes": ["Magnons and disorder of the spins are left out. They add to the resistivity and mix the two spins' currents, the more so the nearer the ordering temperature is, which isn't calculated here. PBEsol treats the f electrons of Yb as ordinary band electrons, which is wrong where they are nearly localised. Spin–orbit coupling, which mixes the spins, is left out too, and may matter with Yb and Pt.", "These numbers are for spins that are held in order, which can itself make directions differ. If the real crystal orders only below 300 K, or not at all, then at 300 K its current isn't polarised, and any disordered moments may scatter more than the phonons do.", "It's in PBEsol since we don't run r²SCAN's linear response on magnets.", "The remaining notes are on the crystal's structure and ground state.", "A real form can lie above another if it is made at high pressure or temperature. DFT can also misrank two forms, as r²SCAN puts rutile above anatase, and hcp Co above bcc.", "r²SCAN binds trivalent Yb too weakly, by about 0.6 eV for each Yb atom beyond its usual error, and divalent YbCl₂ by 0.4, in our tests against measurement. It also puts Yb's filled 4f levels too high, which narrows the gap of a compound of divalent Yb or closes it.", "r²SCAN can give a metal moments that are too large, or that the real one lacks, and can choose the wrong order."], "caution": "Some of these results are doubtful; see the notes after them.", "structure": {"cell": {"a": 4.069}, "sites": [["Yb", "1a", 0, 0, 0], ["Pt", "3c", 0, 0.5, 0.5]], "relaxed_in": "r²SCAN", "starting_structure": "a measured one from the Crystallography Open Database"}, "values": {"resistivity_300K_microohm_cm": null}, "ground_state": {"method": "r²SCAN", "program": "dft", "energy_above_hull_meV_per_atom": 41, "magnetic_order": "antiferromagnetic"}, "notes_on_the_results": {"notes": ["No value is given. Its moments change by 21% with the smearing and k-points of the linear response, so they are too fragile for it.", "The run's numbers follow all the same. They may be far off.", "The DFT code relaxed the crystal again in PBEsol, starting from the ground state's magnetic order, where its volume is 2.2% smaller. The moments within its atoms' spheres are 20% below the ground state's. Linear response gave its harmonic phonons and their coupling to each spin's electrons, on a mesh that stands for a supercell 11 Å wide.", "With the spins held as they came out, the Boltzmann equation gives a perfect crystal 29.3 μΩ cm from phonons at 300 K, as the inverse of its mean conductivity. It is 28.7 in the plane of a and b, and 30.7 along c. The mean free path, weighted by the current, is 4.05 nm.", "Carriers, in PBEsol: those of each spin have a plasma energy of 2.71 eV and 1.79 states per eV per atom, with λ = 0.25 and λ_tr = 0.45. λ_tr counts each collision by how much it turns the current.", "The two spins conduct alike along every direction, so the current isn't polarised.", "By Drude's formula, the resistivity is scaled from the plasma energies on the Fermi surface's mesh to the converged ones. On half as many points along each axis of that mesh, it differs by up to 1%. For a spin that carries much of the current, the density of states on the mesh for the Fermi surface is 9% below the converged one, so λ is probably about as much too low. The phonons' own mesh wasn't refined. At q = (0, 0, 0.25), q = (0.5, 0, 0.25) and q = (0.5, 0.5, 0.25) in the reciprocal axes of the cell that is given, where a distortion would double the magnetic cell, the phonons are merely interpolated, so an instability there could be missed.", "The remaining notes are on the crystal's structure and ground state.", "The crystal lies 41 meV per atom above another structure of this formula, one built by analogy in space group R-3m."], "on_the_method": {"known_error": "It leaves out magnons and disorder of the spins, and in our tests it gave 0.24 to 0.79 times the measured resistivities of seven magnets that are ordered at 300 K, and Fe's current a polarisation of 21%, against 77% measured in a film (arXiv:2412.20531), but no crystal in those tests has f electrons among its bands. Those runs had passed the checks that this one failed."}}, "run_times": {"this_property": ["PBEsol single point, 2 runs (8 atoms, spin-polarised): 6 s (64 k-points) and 31 s (648 k-points) on 4 vCPUs.", "PBEsol relaxation (8 atoms, 294 k-points, spin-polarised, 5 steps): 29 s on 4 vCPUs (Intel Xeon).", "PBEsol DFPT electron–phonon coupling with its ground state and Boltzmann resistivity (8 atoms, 216 k-points, 8-point q-mesh, 4,096-point fine k- and q-mesh, spin-polarised): 30 min on 60 vCPUs (Intel Xeon).", "Together these used 30 vCPU-hours."]}}